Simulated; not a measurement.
{"formula": "Hf2ZrNi4P4", "space_group": "Pm", "property": "band gap", "method": {"name": "HSE06, without phonons or spin–orbit coupling, but for the values that name the coupling", "program": "dft", "known_error": "In our tests HSE06 closed several narrow gaps, of up to 0.3 eV, and an optical one of 0.75 eV. A zero can also be false where the real crystal has a lower symmetry."}, "structure": {"cell": {"a": 6.226, "b": 3.678, "c": 6.974, "beta": 91.1}, "sites": [["Hf", "1a", 0, 0, 0], ["Hf", "1a", 0.4933, 0, 0.8474], ["Zr", "1b", 0.537, 0.5, 0.4762], ["Ni", "1a", 0.3847, 0, 0.2236], ["Ni", "1a", 0.8796, 0, 0.6065], ["Ni", "1b", 0.1599, 0.5, 0.7194], ["Ni", "1b", 0.6641, 0.5, 0.1042], ["P", "1a", 0.2393, 0, 0.5355], ["P", "1a", 0.7675, 0, 0.2903], ["P", "1b", 0.2881, 0.5, 0.053], ["P", "1b", 0.7927, 0.5, 0.7884]], "relaxed_in": "r²SCAN", "starting_structure": "a calculated one from the Open Quantum Materials Database"}, "values": {"band_gap_eV": 0.0, "band_gap_with_spin_orbit_eV": 0.0}, "ground_state": {"method": "r²SCAN", "program": "dft", "energy_above_hull_meV_per_atom": 82, "band_gap_eV": 0.0, "band_gap_with_spin_orbit_eV": 0.0, "magnetic_order": "none"}, "notes_on_the_results": {"notes": ["The valence and conduction bands overlap, by at least 0.40 eV.", "When HSE06 is made self-consistent with spin–orbit coupling, any gap is still under 0.05 eV."]}, "run_times": {"this_property": ["HSE06 single point with band energies (11 atoms, 96 k-points, bands at 15 k-points): 39 s on 16 vCPUs (AMD EPYC).", "HSE06+SOC single point with band energies (11 atoms, 96 k-points, bands at 4 k-points): 11 min on 32 vCPUs (Intel Xeon).", "Together these used 6.0 vCPU-hours."]}}